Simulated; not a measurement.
{"material": "amorphous Si₆₈B₃₂ oxide", "nominal_atomic_percent": {"B": 11.27, "O": 64.79, "Si": 23.94}, "how_its_cells_were_made": "The learned potential PET-MAD-S 1.6 cooled 6 melts of about 100 atoms (starting temperature 4200 to 4500 K) at 120 K/ps, with its pressure corrected to DFT's, to 45% of their starting temperature, and then to 300 K in a few ps. VASP, in r²SCAN+rVV10 without spin, then relaxed each glass's atoms and volume at 0 K. Springs kept the hot anions from pairing. So fast a quench leaves more disorder than a real glass has, and the composition may really crystallise or unmix.", "cell": "Number 5 of 6. One cell's values scatter about the glass's.", "atoms_in_the_cell": {"B": 10, "O": 63, "Si": 24}, "structure": {"method": "A learned potential's quench, last relaxed in r²SCAN+rVV10 by our DFT code.", "cubic_cell_side_angstrom": 11.205, "positions_angstrom": {"B": [[7.37, 4.16, 11.0], [0.96, 6.69, 4.08], [3.7, 10.71, 0.99], [8.17, 5.54, 9.03], [9.07, 7.71, 9.64], [10.79, 8.33, 5.19], [9.1, 0.05, 6.05], [8.66, 2.67, 8.51], [1.15, 1.57, 8.86], [10.74, 3.2, 9.38]], "O": [[3.7, 7.3, 0.43], [2.99, 2.65, 6.01], [6.63, 5.58, 5.46], [5.63, 10.64, 4.42], [4.44, 10.88, 2.12], [2.32, 1.26, 9.47], [1.88, 2.82, 0.33], [7.82, 6.71, 2.23], [9.71, 1.15, 5.5], [8.95, 6.37, 9.75], [2.2, 9.87, 8.73], [8.02, 10.62, 5.5], [7.9, 11.02, 2.96], [6.37, 3.29, 0.05], [5.54, 2.12, 8.88], [1.13, 1.02, 5.02], [5.47, 6.5, 3.38], [0.01, 4.22, 10.12], [8.22, 4.59, 0.76], [9.62, 8.27, 10.75], [5.69, 6.97, 7.55], [7.47, 4.56, 9.68], [5.56, 2.15, 6.15], [2.55, 0.23, 0.76], [4.06, 1.43, 4.05], [11.07, 3.05, 3.97], [0.24, 10.11, 10.48], [6.99, 4.38, 3.14], [5.66, 4.34, 7.53], [9.58, 10.72, 7.24], [1.01, 5.4, 3.68], [3.08, 0.09, 6.7], [0.05, 1.94, 9.58], [10.96, 7.13, 4.56], [8.88, 10.71, 10.29], [7.13, 8.64, 3.83], [7.74, 2.62, 7.5], [9.85, 10.05, 1.44], [9.79, 3.42, 8.41], [8.48, 2.02, 9.7], [4.72, 4.02, 4.43], [2.65, 8.75, 6.31], [1.06, 1.61, 7.51], [3.54, 6.93, 9.06], [1.41, 7.79, 10.24], [2.07, 7.52, 4.06], [4.55, 9.26, 7.96], [2.99, 10.09, 4.08], [9.74, 8.42, 6.05], [11.18, 8.78, 8.2], [5.89, 8.34, 1.51], [6.6, 0.73, 10.87], [0.49, 9.36, 5.0], [4.15, 9.81, 0.07], [8.87, 1.25, 1.01], [9.57, 4.94, 3.05], [2.15, 5.37, 10.93], [7.95, 5.71, 7.7], [10.48, 0.7, 3.09], [5.67, 8.06, 10.04], [8.68, 8.43, 8.52], [4.26, 1.89, 11.13], [0.3, 4.33, 1.51]], "Si": [[5.9, 5.09, 4.1], [6.13, 2.79, 7.53], [2.08, 1.33, 6.29], [4.36, 2.59, 5.14], [5.7, 2.03, 10.49], [4.86, 7.81, 8.64], [4.25, 11.06, 3.7], [2.08, 8.97, 4.81], [7.17, 10.23, 4.17], [0.97, 9.12, 9.42], [8.2, 0.87, 10.77], [9.75, 9.12, 7.51], [11.08, 4.4, 3.07], [4.9, 8.38, 0.24], [9.27, 0.17, 2.17], [2.7, 1.55, 11.03], [10.89, 1.5, 4.43], [8.17, 5.13, 2.29], [6.47, 5.66, 7.05], [1.1, 4.2, 0.14], [2.68, 6.82, 10.46], [9.97, 9.8, 11.06], [3.14, 9.83, 7.42], [6.56, 7.57, 2.76]]}}, "density": {"method": "The volume that VASP's r²SCAN+rVV10 gave after the learned potential's quench.", "known_error": "It was 4% from the measured density (root mean square) in 45 oxide glasses and dense films.", "g_per_cm3": 2.11}, "thermal_conductivity": {"method": "Calculated by the harmonic theory of Allen and Feldman, in r²SCAN+rVV10 without spin, by our plane-wave PAW DFT code. That relaxed the cell's atoms again at its volume, to 0.003 eV/Å, and found its force constants by perturbation theory, at 500 eV and Γ. They were interpolated to 4×4×4 wavevectors, with the long-ranged forces of the Born charges. A mode's diffusivity sums its couplings to the others by the heat flux, and we gave that sum's delta function a Gaussian's standard deviation of 1.7 meV, which is four spacings of the lower half of the modes. The modes have Bose–Einstein statistics, and the structure is frozen at every temperature. Anharmonicity, the long free paths of sound waves, any electrons' heat and a film's interfaces are left out.", "known_error": "It usually reads low, and it failed its check on films. For about 55 bulk oxide glasses at room temperature, it gave a median 0.8 of the measured value, and 0.65 to 1.1 for eight in ten. About a quarter of those were measured as diffusivities, which we multiplied by our own heat capacities. For 19 oxide and nitride films the median was 0.8 too, but that range was 0.5 to 1.6, and it predicted the changes between one laboratory's films no better than assuming none. In–Zn and In–Ga–Zn oxides read 0.45 to 0.75, and no oxide of Hf or Zr could be checked. Other temperatures are nearly unchecked, and the cold values can be much lower still, as Si₃N₄'s was at 100 K.", "at_300_k_w_per_m_k": 0.862, "along_x_y_and_z_at_300_k_w_per_m_k": [0.893, 0.87, 0.824], "by_temperature_w_per_m_k": {"100 K": 0.432, "150 K": 0.594, "200 K": 0.709, "250 K": 0.796, "300 K": 0.862, "400 K": 0.956, "500 K": 1.02, "600 K": 1.06}}, "dielectric_response": {"method": "Perturbation theory in r²SCAN+rVV10 by our DFT code, on a shifted 2×2×2 mesh, with the ions' part from the harmonic modes at Γ. One soft mode can dominate that part in a cell.", "known_error": "These weren't themselves checked against measurements. In 356 oxide cells both constants were a median 2% above those of a method in VASP, whose static constant erred by about 25% against measured oxides. That one was 1.6 to 1.8 times too high for five of nine films with much La or Zr, and only 0.4 to 0.6 of the four highest measured constants, those of Nb₂O₅, SrTa₂O₆, LaLuO₃ and a bismuth borate.", "electronic_dielectric_constant": 2.13, "static_dielectric_constant": 3.61, "mean_born_charges_e": {"B": 2.18, "O": -1.58, "Si": 3.23}}, "run_times": ["r²SCAN+rVV10 relaxation, perturbation theory with a field and Allen–Feldman sums in our DFT code (97 atoms): 395 s on 16 vCPUs (AMD EPYC)."]}